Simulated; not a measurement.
{"formula": "La2WO6", "space_group": "Pmn2_1", "property": "vacancy", "of": {"defect": "O vacancy", "site": ["O", "2a", 0, 0.0077, 0.5414], "charge": 0}, "method": {"name": "r²SCAN supercell, relaxed in a fixed cell", "program": "dft", "known_error": "In 25 pure metals the vacancy's energy was 0.3 eV from the measured one on average and up to 1.1 eV off, and O's in twelve oxides 0.8 eV and up to 1.9; no alloy or metallic compound was checked, and of magnetic compounds only two oxides, whose O vacancies were 0.3 and 0.9 eV too high."}, "notes": ["It is in a supercell of 108 atoms that repeats every 10.5 Å.", "In the compound the chemical potential of O is at most its element's, and wherever it is lower, the vacancy costs less by as much.", "Only the neutral defect was calculated, though in a crystal with a gap a charged one may cost less.", "An element's sites are numbered in the order in which the structure lists them.", "The values leave out spin–orbit coupling.", "The remaining notes are on the crystal's structure and ground state.", "A real form can lie above another if it is made at high pressure or temperature. DFT can also misrank two forms, as r²SCAN puts rutile above anatase, and hcp Co above bcc.", "In a wide-gap oxide of Ti, V, Nb, Ta, Mo or W, the gap in r²SCAN is typically 0 to 15% below the measured edge of absorption, by our tests."], "structure": {"cell": {"a": 16.578, "b": 8.89, "c": 5.529}, "sites": [["La", "2a", 0, 0.0371, 0], ["La", "2a", 0, 0.7106, 0.4158], ["La", "4b", 0.1598, 0.0059, 0.5065], ["La", "4b", 0.1811, 0.3411, 0.0371], ["W", "2a", 0, 0.2492, 0.5205], ["W", "4b", 0.1682, 0.7299, 0.989], ["O", "2a", 0, 0.0077, 0.5414], ["O", "2a", 0, 0.4482, 0.5373], ["O", "4b", 0.0794, 0.2117, 0.2743], ["O", "4b", 0.0837, 0.2139, 0.7565], ["O", "4b", 0.0957, 0.874, 0.17], ["O", "4b", 0.0996, 0.7709, 0.7283], ["O", "4b", 0.1108, 0.5828, 0.1494], ["O", "4b", 0.2296, 0.572, 0.8593], ["O", "4b", 0.2416, 0.798, 0.231], ["O", "4b", 0.2449, 0.8608, 0.7701]], "relaxed_in": "r²SCAN", "starting_structure": "a measured one from the Crystallography Open Database"}, "values": {"formation_energy_with_its_atom_put_in_its_element_eV": 5.12, "the_same_with_no_atom_moved_eV": 5.86, "element_as": "O₂ molecules", "change_of_net_moment_muB": 0.0}, "ground_state": {"method": "r²SCAN", "program": "dft", "energy_above_hull_meV_per_atom": 7, "magnetic_order": "none"}, "notes_on_the_results": {"notes": ["Of the sites that DFT relaxed, the cheapest is O1.", "Relaxing moves the nearest atoms: 1 W by 0.13 Å outwards; 1 La by 0.23 Å outwards. The distances that shorten by 0.4 Å or more, to under 3.6 Å, are 2 O–O from 3.95 to 3.42 Å.", "Some of its spins oppose each other, with up to 0.3 μB on one atom. The largest moments of single atoms, up to 0.3 μB, are on 1 W at 2.1 Å and 1 W at 5.8 Å from the empty site. No start put an electron on a chosen atom, so other placements may be lower. The crystal's gap in r²SCAN is 3.31 eV, and the vacancy leaves 2.0 electrons in levels about 0.2 eV under the conduction band. In so small a cell, the vacancy's energy can lie 0.5 eV from a lone one's.", "A learned potential (PET-OMat) gave DFT its first guesses, and found no other low minimum by pushing the atoms around this vacancy. Also relaxed: O5 from its first guess, whose vacancy moves to a neighbouring O1 site, 0.07 eV higher; O7, 0.16 eV higher (its largest move is O's 0.44 Å and its highest filled level lies about 2.6 eV above the valence band); O1 from the undistorted crystal, 0.29 eV higher (its largest move is O's 0.39 Å and its highest filled level lies about 3.1 eV above the valence band); O6, 0.30 eV higher; O8 from the undistorted crystal, 0.51 eV higher; O9, 0.53 eV higher; O4 from the undistorted crystal, 0.63 eV higher; O5 from the undistorted crystal, 0.80 eV higher; O10 from the undistorted crystal, 0.99 eV higher; O10 from its first guess, 1.04 eV higher. Further sites were relaxed only with that potential, which puts O2 and O3 higher, though it can misrank them.", "The remaining notes are on the crystal's structure and ground state.", "The crystal lies 7 meV per atom above another structure of this formula, one from the Materials Project in space group P2_12_12_1."]}, "run_times": {"this_property": ["The learned potential PET-OMat, relaxations of a supercell with a vacancy (107 atoms, 10 defect positions): 8.4 min on 16 vCPUs (AMD EPYC).", "r²SCAN relaxation in a fixed cell, 23 runs (4 k-points): from 47 s (108 atoms, 7 steps) to 7.6 min (107 atoms, spin-polarised, 26 steps) on 16 vCPUs (AMD EPYC), summing to 50 min.", "r²SCAN single point, 51 runs: from 26 s (107 atoms, 4 k-points) to 3.3 min (107 atoms, 16 k-points, spin-polarised) on 16 vCPUs, summing to 63 min.", "Together these used 32 vCPU-hours.", "Its runs, timed or not, include those on the perfect crystal, but not any shared ones behind its element's energy."]}}